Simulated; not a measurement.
{"formula": "NbS4I", "space_group": "C2/c", "property": "orbital make-up of the electronic states", "method": {"name": "r²SCAN+rVV10, with Löwdin's projections of the states", "program": "our DFT code", "known_error": "In our tests on 61 crystals, our DFT code and VASP agreed within 0.05 eV on a centre and 1 point on a share nine times in ten, but another choice of orbitals often changes a share by 10 to 60% of itself, and typically moves a centre by 0.1 eV, or by 0.3 for an early metal's d and 0.7 for a metal's p."}, "notes": ["Our DFT code projects the states on free atoms' orbitals, made orthogonal by Löwdin's method, and our own script averages over energy, so counts and shares are approximate.", "A shell's centre is the mean energy of the middle 80% of its filled states, over all its element's atoms, and its marks are the means around their 10% and 90% points. Its count includes its share of the bonds, so a formally empty shell has one too.", "Energies are from the Fermi level, and states are counted down to −17 eV. A shell may have gaps between its marks, so its centre is a mean and needn't be a level. Weight in a distant band can pull a mark far out, and the centre too.", "Densities of states are of both spins, and are converged to about 5%, except beside narrow peaks and in dips. Those at the Fermi level are averaged over about 0.1 eV, so beside a steep edge they take in its tail.", "The rest of the states lies in shells that aren't named, such as most elements' outer s, or in no orbital, as between the atoms. Most metals' empty p shells aren't projected on, so their neighbours' counts and shares take in part of that weight.", "These states are calculated without spin–orbit coupling, which would split I 5p."], "caution": "The crystal's structure or ground state is in some doubt; see the notes after the results.", "values": {"filled_shells": {"Nb 4d": {"electrons_per_atom": 4.0, "centre_eV": null, "lower_mark_eV": null, "upper_mark_eV": -1.0}, "S 3p": {"electrons_per_atom": 4.2, "centre_eV": -4.06, "lower_mark_eV": null, "upper_mark_eV": -1.7}, "I 5p": {"electrons_per_atom": 5.1, "centre_eV": -2.04, "lower_mark_eV": -4.5, "upper_mark_eV": -0.9}}, "states_at_the_fermi_level_per_eV_per_atom": 0.071, "mean_states_per_eV_per_atom_in_ranges_from_the_fermi_level": {"−1.5 to 0 eV": 0.42, "−0.3 to 0 eV": 0.17, "0 to 0.3 eV": 0.049, "0 to 1.5 eV": 0.12}, "shares_at_the_fermi_level_percent": {"Nb 4d": 51, "S 3p": 28, "I 5p": 18, "the rest": 3}, "states_at_the_fermi_level_per_eV_per_atom_of_its_element": {"Nb 4d": 0.22, "S 3p": 0.03, "I 5p": 0.076}}, "structure": {"cell": {"a": 9.622, "b": 10.948, "c": 6.24, "beta": 109.51}, "sites": [["Nb", "4e", 0, 0.0004, 0.25], ["S", "8f", 0.0412, 0.1753, 0.5221], ["S", "8f", 0.1753, 0.1118, 0.0904], ["I", "4e", 0, 0.4863, 0.25]], "relaxed_in": "r²SCAN+rVV10", "starting_structure": "a calculated one from the Open Quantum Materials Database"}, "ground_state": {"method": "r²SCAN+rVV10", "program": "our DFT code", "energy_above_hull_meV_per_atom": 16, "magnetic_order": "none"}, "notes_on_the_results": {"notes": ["Part of Nb 4d lies far down, among the s bands, which pull its lower mark down to −11.0 eV, and can pull its centre too, which comes out at −3.84 eV, so neither is given as a value.", "Part of S 3p lies far down, among the s bands, which pull its lower mark down to −7.3 eV, so that isn't given as a value.", "Within 1.5 eV of the Fermi level the density of states, per eV and atom and averaged over about 0.1 eV, is highest (0.94) at −1.45 eV. It stays above half of that from −2.78 to −0.88 eV, which reaches beyond those 1.5 eV. Within 1.5 eV of the Fermi level it is lowest (0.021) at +0.05 eV.", "The remaining notes are on the crystal's structure and ground state.", "The ground state's bands, in r²SCAN+rVV10, touch or overlap only slightly, and that functional can close a real gap."]}, "run_times": {"this_property": ["Our DFT code, r²SCAN+rVV10 single point with density of states (12 atoms, 5×5×5 k-mesh, 1,100-point k-mesh for the density of states): 64 s on 16 vCPUs (Intel Xeon)."]}}